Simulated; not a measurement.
{"formula": "MgMn2Se3", "space_group": "Immm", "property": "surface energy and band edges", "of": {"face": "(1 0 3)", "termination": "MgMn2Se3, with MgMn2Se3 at 2.72 Å beneath it as cut"}, "method": {"name": "r²SCAN on a slab, with HSE06 for the band edges that are marked so", "program": "dft", "known_error": "Magnets with a gap are untested, and on ten faces of other crystals ionisation energies were on average 0.8 eV too low in r²SCAN and 0.4 eV off in HSE06, and up to 1.7 and 1.1 too low."}, "notes": ["The slab was started in the crystal's magnetic order, and no other was tried at the face.", "The moments are sizes, for each element's outermost atoms, however deep those lie. Each is within a sphere whose radius is about 0.4 of its atom's shortest bond, so a change in that bond at the face changes the value by that alone.", "The cut breaks 9.0 Mn–Se (2.71 to 2.72 Å) and 4.5 Mg–Se (2.73 Å) bonds per nm², for the two new faces together.", "The slab's atoms weren't shaken in DFT, so any distortion that orders the orbitals at the face may have been missed. In our tests with a U on six faces whose ions have a choice of orbitals, shaking lowered two surface energies, by 12 and 23%.", "The slab is bare and stoichiometric. A learned potential (PET-OMat) chose its cut and starting positions, from which r²SCAN relaxed it, with its middle held. A reconstruction may have been missed.", "The remaining notes are on the crystal's structure and ground state.", "A non-collinear magnetic order, of which none was calculated, may be lower.", "r²SCAN can choose the wrong magnetic order, or give one to a crystal that really has none."], "caution": "The crystal's structure or ground state is in some doubt; see the notes after the results.", "structure": {"cell": {"a": 3.851, "b": 5.444, "c": 11.544}, "sites": [["Mg", "2a", 0, 0, 0], ["Mn", "4i", 0, 0, 0.3334], ["Se", "2d", 0.5, 0, 0.5], ["Se", "4j", 0.5, 0, 0.1676]], "relaxed_in": "r²SCAN", "starting_structure": "a calculated one from the Alexandria database", "slab": {"atoms": 72, "thickness_A": 16.3, "surface_cell": {"a": 8.61, "b": 10.89, "gamma": 71.6}}}, "values": {"surface_energy_J_per_m2": 0.39, "ionisation_energy_eV": 4.75, "electron_affinity_eV": 3.06, "ionisation_energy_hse06_eV": 5.17, "electron_affinity_hse06_eV": 2.8, "gap_at_face_eV": 1.69, "tensile_surface_stress_averaged_over_directions_N_per_m": 1.6, "outer_atoms_move_out_from_slab_middle_A": {"Se": 0.09, "Mn": -0.17, "Mg": -0.14}, "moment_within_spheres_of_topmost_atoms_μB": {"Mn": 4.36}, "their_moment_within_spheres_in_the_crystal_μB": {"Mn": 4.4}}, "ground_state": {"method": "r²SCAN", "program": "dft", "energy_above_hull_meV_per_atom": 36, "magnetic_order": "antiferromagnetic"}, "notes_on_the_results": {"notes": ["The remaining notes are on the crystal's structure and ground state.", "In its magnetic order, a distortion shifts atoms by up to 0.02 Å, which is averaged out in the structure that is given.", "Without a U, the gap in r²SCAN of a compound with moments on an open d shell can be several times too narrow."]}, "run_times": {"this_property": ["The learned potential PET-OMat, first guess at the structure, which DFT may not use (12 atoms): 11 s on 4 vCPUs (AMD EPYC).", "The learned potential PET-OMat, screening and relaxations of candidate slabs, 3 runs (at most 96 atoms): from 49 s (1 face) to 6.7 min (14 faces) on 16 vCPUs, summing to 8.6 min.", "r²SCAN relaxation in a fixed cell, 6 runs (spin-polarised, cell with vacuum): from 16 s (48 atoms, 4 k-points, 4 steps) to 91 s (72 atoms, 5 k-points, 5 steps) on 16 vCPUs, summing to 5.8 min.", "r²SCAN single point, 9 runs (spin-polarised, cell with vacuum): from 14 s (48 atoms, 6 k-points) to 81 s (60 atoms, 8 k-points) on 16 vCPUs, summing to 6.2 min.", "r²SCAN single point, 3 runs (12 atoms, spin-polarised): from 21 s to 61 s (both of those: 54 k-points) on 4 vCPUs (Intel Xeon), summing to 1.8 min.", "r²SCAN single point with band energies, 3 runs (spin-polarised, cell with vacuum): from 2.7 min (60 atoms, 8 k-points, bands at 17 k-points) to 5.1 min (72 atoms, 6 k-points, bands at 15 k-points) on 16 vCPUs (Intel Xeon), summing to 12 min.", "r²SCAN single point with band energies (12 atoms, 36 k-points, bands at 1 k-point, spin-polarised): 23 s on 4 vCPUs (Intel Xeon).", "HSE06 single point with band energies (12 atoms, 36 k-points, bands at 3 k-points, spin-polarised): 44 s on 16 vCPUs (Intel Xeon).", "HSE06 single point, 3 runs (4 k-points, spin-polarised, cell with vacuum): from 62 s (36 atoms) to 5.9 min (48 atoms) on 16 vCPUs, summing to 10 min.", "Together these used 12 vCPU-hours.", "These runs were for 3 cuts of its faces together."]}}